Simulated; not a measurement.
{"formula": "Ti2Co3", "space_group": "I4/mmm", "property": "relaxed structure and formation energy", "method": {"name": "r²SCAN", "program": "dft", "known_error": "On magnetic metals in our tests, it missed measured formation enthalpies by 0.08 eV per atom and volumes by 2% on average. Its competing phases and elements may have used any of our builds. Put on one zero, their energies agreed within 0.13 meV per atom in nine of ten, but about one magnetic run in fifty ended in another state."}, "notes": ["The hull is built from a list of measured and predicted phases of these elements, in the same method. Most of those were relaxed by a learned potential and then loosely by DFT, which in a few left the potential's cell as it was.", "In our tests the cohesive energies of 22 transition metals missed by 0.4 eV per atom on average, and a compound carries its elements' errors in proportion.", "The states at the Fermi level are averaged over about 0.1 eV.", "A label such as Co1 counts that element's sites, in the structure's order.", "The formation energy is relative to ω-Ti (lower in r²SCAN than its usual form) and ferromagnetic fcc Co (lower in r²SCAN than its usual form).", "Our list of phases has no other structure of this formula, so none was compared.", "r²SCAN puts the magnetic metals Cr, Fe and Co too low in energy beside many of their compounds, so one that has been made can seem unstable, most of all where that element is among its competing phases. In our tests, the formation energies of CoSb, Co₂P, Zr₂Co, HfCo₂, FeGe, FeSi and Cr₃Si lay about 0.1 to 0.2 eV per atom above measured ones, but those of Pt's alloys with Cr or Fe (CrPt₃, FePt, FePt₃ and Fe₃Pt) lay about as far below.", "r²SCAN can give a metal moments that are too large, or that the real one lacks, and can choose the wrong order."], "values": {"formation_energy_eV_per_atom": -0.313, "energy_above_hull_meV_per_atom": 14, "cohesive_energy_eV_per_atom": 5.02, "band_gap_eV": 0.0, "states_at_fermi_level_per_eV_per_atom": 0.59, "unenhanced_sommerfeld_coefficient_mJ_per_K2_per_mol_of_atoms": 1.4, "density_g_per_cm3": 7.03, "volume_Å3_per_atom": 12.88, "magnetic_order": "ferromagnetic", "kind_of_order_is_decided_in_this_method": true, "net_moment_μB_per_formula_unit": 3.15, "dimensions_of_bonding": 3, "is_polar": false, "nearest_neighbours_Å": {"Co–Co": 2.52, "Ti–Co": 2.55}, "neighbours": {"Ti": "9 Co (4 at 2.55, 4 at 2.59 and 1 at 2.81 Å) and 5 Ti (4 at 2.98 and 1 at 3.00 Å)", "Co1": "8 Ti at 2.59 Å and 6 Co (2 at 2.93 and 4 at 2.98 Å)", "Co2": "9 Co (4 at 2.52, 1 at 2.93 and 4 at 2.98 Å) and 5 Ti (4 at 2.55 and 1 at 2.81 Å)"}, "lowest_mixture_of_other_formulas": [{"formula": "TiCo", "space_group": "Pm-3m", "share_of_atoms": 0.8, "formation_energy_eV_per_atom": -0.408, "structure_is_from": "the Materials Project"}, {"formula": "Co", "share_of_atoms": 0.2}], "energy_above_that_mixture_meV_per_atom": 14}, "structure": {"cell": {"a": 2.984, "c": 14.466}, "sites": [["Ti", "4e", 0, 0, 0.3963], ["Co", "2a", 0, 0, 0], ["Co", "4e", 0, 0, 0.2024]], "relaxed_in": "r²SCAN", "before_relaxation": {"source": "a calculated one from the Open Quantum Materials Database", "space_group": "Cmcm", "cell": {"a": 13.833, "b": 4.275, "c": 4.208}, "sites": [["Ti", "8g", 0.1075, 0.2369, 0.25], ["Co", "4c", 0, 0.7377, 0.25], ["Co", "8g", 0.1974, 0.7121, 0.25]]}}, "notes_on_the_results": {"notes": ["DFT reaches this structure both by itself and after a learned potential has taken the relaxation's first steps. No distortion of lower symmetry was looked for, except any that an order of spins or orbitals brings, so the crystal may be unstable against one.", "The crystal's relaxation began in space group Cmcm with 10 atoms in the primitive cell, and ended within 0.03 Å of the higher symmetry of space group I4/mmm."]}, "run_times": {"relaxation_and_ground_state": ["The learned potential PET-OMat, first guess at the structure, which DFT may not use (10 atoms): 16 s on 4 vCPUs (AMD EPYC).", "r²SCAN single point, 3 runs (10 atoms, spin-polarised): from 19 s (72 k-points) to 39 s (280 k-points, light settings) on 4 vCPUs (Intel Xeon 6975P-C), summing to 86 s.", "r²SCAN relaxation, 9 runs: from 13 s (10 atoms, 288 k-points, 4 steps) to 5.8 min (20 atoms, 144 k-points, spin-polarised, 5 steps) on 4 vCPUs, summing to 15 min.", "r²SCAN relaxation (20 atoms, 360 k-points, spin-polarised, 4 steps): 70 s on 16 vCPUs (AMD EPYC).", "r²SCAN single point, 23 runs: from 7 s (10 atoms, 280 k-points, light settings) to 42 s (20 atoms, 140 k-points, spin-polarised, light settings) on 4 vCPUs, summing to 9.3 min.", "r²SCAN single point with band energies (5 atoms, 1,440 k-points, bands at 562 k-points, spin-polarised): 30 s on 4 vCPUs (AMD EPYC 9R45).", "Together these used 2.1 vCPU-hours."]}}